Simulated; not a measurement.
{"formula": "LaSF", "space_group": "P-6m2", "property": "orbital make-up of the electronic states", "method": {"name": "r²SCAN, with Löwdin's projections of the states", "program": "our DFT code", "known_error": "In our tests on 61 crystals, our DFT code and VASP agreed within 0.05 eV on a centre and 1 point on a share nine times in ten, but another choice of orbitals often changes a share by 10 to 60% of itself, and typically moves a centre by 0.1 eV, or by 0.3 for an early metal's d and 0.7 for a metal's p."}, "notes": ["Our DFT code projects the states on free atoms' orbitals, made orthogonal by Löwdin's method, and our own script averages over energy, so counts and shares are approximate.", "A shell's centre is the mean energy of the middle 80% of its filled states, over all its element's atoms, and its marks are the means around their 10% and 90% points. Its count includes its share of the bonds, so a formally empty shell has one too.", "What a shell has below the lowest energy that is counted, as in the 2s bands of N, O and F, is left out, so its count can be short.", "Energies are from the valence-band top, and states are counted down to −12 eV. A shell may have gaps between its marks, so its centre is a mean and needn't be a level. Weight in a distant band can pull a mark far out, and the centre too.", "The shares of the highest filled and the lowest empty state are means over any states that are degenerate with them. Those within 0.3 eV can differ, since a flatter band nearby can outweigh that state.", "The rest of the states lies in shells that aren't named, such as most elements' outer s, or in no orbital, as between the atoms. Most metals' empty p shells aren't projected on, so their neighbours' counts and shares take in part of that weight.", "The d shell of La is wide enough to take in part of the neighbours' states, so its weight in the filled states can be too high.", "The f shell of La is empty in the free atom, so its count is mixed in from other states, and its weight in the filled states depends much on the projection.", "r²SCAN puts the empty f levels of La too low, so their share of the lowest empty states can be too high.", "The remaining notes are on the crystal's structure and ground state.", "The gap in r²SCAN is typically 20 to 30% too narrow, by our tests."], "caution": "The crystal's structure or ground state is in some doubt; see the notes after the results.", "values": {"filled_shells": {"La 5d": {"electrons_per_atom": 1.4, "centre_eV": -3.27, "lower_mark_eV": -9.2, "upper_mark_eV": -0.8}, "La 4f": {"electrons_per_atom": 0.2, "centre_eV": -2.43, "lower_mark_eV": -5.9, "upper_mark_eV": -0.5}, "S 3p": {"electrons_per_atom": 4.7, "centre_eV": -1.08, "lower_mark_eV": -1.8, "upper_mark_eV": -0.5}, "F 2p": {"electrons_per_atom": 5.4, "centre_eV": -5.12, "lower_mark_eV": -5.6, "upper_mark_eV": -4.2}}, "shares_within_0.3_eV_of_the_valence_band_top_percent": {"S 3p": 84, "F 2p": 6, "La 5d": 6, "La 4f": 2, "the rest": 2}, "shares_within_0.3_eV_of_the_conduction_band_bottom_percent": {"La 5d": 75, "La 4f": 14, "S 3p": 3, "the rest": 8}, "shares_of_the_highest_filled_state_percent": {"S 3p": 85, "F 2p": 7, "La 5d": 5, "La 4f": 1, "the rest": 2}, "shares_of_the_lowest_empty_state_percent": {"La 5d": 80, "La 4f": 11, "the rest": 8}}, "structure": {"cell": {"a": 4.138, "c": 4.03}, "sites": [["La", "1a", 0, 0, 0], ["S", "1d", "1/3", "2/3", 0.5], ["F", "1e", "2/3", "1/3", 0]], "relaxed_in": "r²SCAN", "starting_structure": "a calculated one from the Alexandria database"}, "ground_state": {"method": "r²SCAN", "program": "our DFT code", "energy_above_hull_meV_per_atom": 70, "magnetic_order": "none"}, "notes_on_the_results": {"notes": ["The remaining notes are on the crystal's structure and ground state.", "The crystal lies 70 meV per atom above another structure of this formula, a measured one (COD 1521890) in space group P4/nmm."]}, "run_times": {"this_property": ["Our DFT code, r²SCAN single point with density of states (3 atoms, 294 k-points, 3,584-point k-mesh for the density of states): 17 s on 4 vCPUs (Intel Xeon)."]}}